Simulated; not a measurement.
{"series": "Capture at the (+2/+1) level of Mg_Ga in β-Ga₂O₃, alone and with a neighbouring defect", "what_changes": "the neighbour", "about": "These values are gathered from the members' own records, and the series may have further members that aren't given here. A pair of members is compared in the methods that have both. The methods disagree on it if two put it in opposite orders, each by more than any stated margin, and it's otherwise too close to tell if one is within that margin. Signs are counted likewise. A percentage is null where the mean size is within the margin. Agreement between methods doesn't show that they're right.", "quantities": [{"quantity": "the level above the valence band, in eV", "methods_and_checks": ["DFT, in supercells of 120 to 224 sites, with the screened hybrid HSE06, r²SCAN with 1/ε∞ of exact exchange (DD-r²SCAN), the middle-range hybrid HISS and plain r²SCAN. Each has its own band edges and its own curves, along the line between the two charges' minima. A small v is a vacancy. HSE06's levels passed their lab check, missing 55 measured ones, mostly in Si, Ge and GaN, by 0.13 eV on average (10% of the gap), while HISS's and r²SCAN's failed it. HSE06's differences within a host missed by 0.14 eV, nearly their own mean size, its only three in oxides were about 0.4 eV too shallow, and no gate oxide or silicon nitride was checked."], "members": [{"member": "Mg_Ga–v_Ga", "note": "It lies on site 1 of Ga's 2 kinds (4 O at a mean 1.84 Å in the crystal) and site 1 of Ga's 2 kinds (4 O at a mean 1.84 Å in the crystal). Its own record has further notes. It's outside the gap in r²SCAN. The search for starts, in HSE06 or r²SCAN, met a state well under its own lowest Mg_Ga–v_Ga(+2), at this charge or another, in which the host had rearranged further or another defect had formed. That state wasn't taken as a start. The search for starts, in HSE06 or r²SCAN, met a state well under its own lowest Mg_Ga–v_Ga(+1), at this charge or another, in which the host had rearranged further or another defect had formed. That state wasn't taken as a start.", "HSE06": 0.62, "HISS": 1.21, "r²SCAN": -0.13}, {"member": "Mg_Ga–S_O", "note": "It lies on site 1 of O's 3 kinds (3 Ga at a mean 1.91 Å in the crystal) and site 2 of Ga's 2 kinds (6 O at a mean 2.00 Å in the crystal). +2 is never the stable charge.", "HSE06": 0.84, "DD-r²SCAN": 1.51, "HISS": 1.38, "r²SCAN": 0.11}]}, {"quantity": "the mean of the two charges' relaxation energies, in eV", "methods_and_checks": ["DFT, in supercells of 120 to 224 sites, with the screened hybrid HSE06, r²SCAN with 1/ε∞ of exact exchange (DD-r²SCAN), the middle-range hybrid HISS and plain r²SCAN. Each has its own band edges and its own curves, along the line between the two charges' minima. A small v is a vacancy. These missed their lab check: 20 in HSE06, mostly in GaN, were too large by 0.17 eV on average (53% of their mean), as an offset and not a factor, though changes within a host were good to 28%."], "members": [{"member": "Mg_Ga–v_Ga", "note": "It lies on site 1 of Ga's 2 kinds (4 O at a mean 1.84 Å in the crystal) and site 1 of Ga's 2 kinds (4 O at a mean 1.84 Å in the crystal). Its own record has further notes. HSE06's and r²SCAN's rest on an extended curve.", "HSE06": 1.3, "DD-r²SCAN": 1.44, "HISS": 1.52, "r²SCAN": 0.94}, {"member": "Mg_Ga–S_O", "note": "It lies on site 1 of O's 3 kinds (3 Ga at a mean 1.91 Å in the crystal) and site 2 of Ga's 2 kinds (6 O at a mean 2.00 Å in the crystal). +2 is never the stable charge. r²SCAN's rests on an extended curve.", "HSE06": 1.12, "DD-r²SCAN": 1.21, "HISS": 1.26, "r²SCAN": 0.95}], "agreement": {"margin": 0.03, "all methods": {"on_each_member's_sign": {"agree": 2, "disagree": 0}, "on_each_pair's_order": {"agree": 0, "disagree": 0, "too_close_to_tell": 1}}, "DD-r²SCAN against HSE06": {"on_each_member's_sign": {"agree": 2, "disagree": 0}, "on_each_pair's_order": {"agree": 1, "disagree": 0}, "mean_difference": 0.115, "mean_absolute_difference_as_percent_of_the_mean_size": 9.5, "mean_absolute_difference_in_changes_between_members_as_percent_of_their_mean_size": 27.8}, "HISS against HSE06": {"on_each_member's_sign": {"agree": 2, "disagree": 0}, "on_each_pair's_order": {"agree": 1, "disagree": 0}, "mean_difference": 0.18, "mean_absolute_difference_as_percent_of_the_mean_size": 14.9, "mean_absolute_difference_in_changes_between_members_as_percent_of_their_mean_size": 44.4}, "r²SCAN against HSE06": {"on_each_member's_sign": {"agree": 2, "disagree": 0}, "on_each_pair's_order": {"agree": 0, "disagree": 0, "too_close_to_tell": 1}, "mean_difference": -0.265, "mean_absolute_difference_as_percent_of_the_mean_size": 21.9, "mean_absolute_difference_in_changes_between_members_as_percent_of_their_mean_size": 105.6}}}, {"quantity": "the classical barrier to capturing an electron, in eV, where the level is in the gap and the curves give one under 2.5", "methods_and_checks": ["DFT, in supercells of 120 to 224 sites, with the screened hybrid HSE06, r²SCAN with 1/ε∞ of exact exchange (DD-r²SCAN), the middle-range hybrid HISS and plain r²SCAN. Each has its own band edges and its own curves, along the line between the two charges' minima. A small v is a vacancy. These missed their lab check: half of 16 in HSE06 were 0.12 to 2.3 eV where the measured activation energy is under 0.09, so a high one doesn't show that the real capture is slow."], "members": [{"member": "Mg_Ga–v_Ga", "note": "It lies on site 1 of Ga's 2 kinds (4 O at a mean 1.84 Å in the crystal) and site 1 of Ga's 2 kinds (4 O at a mean 1.84 Å in the crystal). Its own record has further notes. HSE06's, DD-r²SCAN's and HISS's rest on an extended curve."}, {"member": "Mg_Ga–S_O", "note": "It lies on site 1 of O's 3 kinds (3 Ga at a mean 1.91 Å in the crystal) and site 2 of Ga's 2 kinds (6 O at a mean 2.00 Å in the crystal). +2 is never the stable charge."}]}, {"quantity": "the classical barrier to capturing a hole, in eV, where the level is in the gap and the curves give one under 2.5", "methods_and_checks": ["DFT, in supercells of 120 to 224 sites, with the screened hybrid HSE06, r²SCAN with 1/ε∞ of exact exchange (DD-r²SCAN), the middle-range hybrid HISS and plain r²SCAN. Each has its own band edges and its own curves, along the line between the two charges' minima. A small v is a vacancy. These missed their lab check: half of 16 in HSE06 were 0.12 to 2.3 eV where the measured activation energy is under 0.09, so a high one doesn't show that the real capture is slow."], "members": [{"member": "Mg_Ga–v_Ga", "note": "It lies on site 1 of Ga's 2 kinds (4 O at a mean 1.84 Å in the crystal) and site 1 of Ga's 2 kinds (4 O at a mean 1.84 Å in the crystal). Its own record has further notes. HSE06's rests on an extended curve.", "HSE06": 0.08, "DD-r²SCAN": 0.0, "HISS": 0.01}, {"member": "Mg_Ga–S_O", "note": "It lies on site 1 of O's 3 kinds (3 Ga at a mean 1.91 Å in the crystal) and site 2 of Ga's 2 kinds (6 O at a mean 2.00 Å in the crystal). +2 is never the stable charge. DD-r²SCAN's and r²SCAN's rest on an extended curve.", "HSE06": 0.01, "DD-r²SCAN": 0.03, "HISS": 0.01}]}]}